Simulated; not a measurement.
{"formula": "Mg2Cu2Zn", "space_group": "Immm", "property": "relaxed structure and formation energy", "method": {"name": "r²SCAN", "program": "dft", "known_error": "On alloys and other crystals with few anions or none in our tests, it missed measured formation enthalpies by 0.05 eV per atom and volumes by 1.5% on average. Its competing phases and elements may have used any of our builds. Put on one zero, their energies agreed within 0.13 meV per atom in nine of ten, but about one magnetic run in fifty ended in another state."}, "notes": ["A learned potential took the relaxation's first steps, and DFT finished it. No distortion of lower symmetry was looked for, except any that an order of spins or orbitals brings, so the crystal may be unstable against one.", "The hull is built from a list of measured and predicted phases of these elements, in the same method. Most of those were relaxed by a learned potential and then loosely by DFT, which in a few left the potential's cell as it was.", "In our tests the cohesive energies of 22 transition metals missed by 0.4 eV per atom on average, and a compound carries its elements' errors in proportion.", "The states at the Fermi level are averaged over about 0.1 eV.", "The formation energy is relative to hcp Mg, fcc Cu and hcp Zn.", "Our list of phases has no other structure of this formula, so none was compared."], "structure": {"cell": {"a": 4.05, "b": 5.076, "c": 7.734}, "sites": [["Mg", "4i", 0, 0, 0.3059], ["Cu", "4g", 0, 0.2622, 0], ["Zn", "2b", 0, 0.5, 0.5]], "relaxed_in": "r²SCAN", "before_relaxation": {"source": "a calculated one from the Alexandria database", "space_group": "Immm", "cell": {"a": 4.136, "b": 5.128, "c": 7.737}, "sites": [["Mg", "4i", 0, 0, 0.3066], ["Cu", "4g", 0, 0.2629, 0], ["Zn", "2b", 0, 0.5, 0.5]]}}, "values": {"formation_energy_eV_per_atom": -0.107, "energy_above_hull_meV_per_atom": 65, "cohesive_energy_eV_per_atom": 2.64, "band_gap_eV": 0.0, "states_at_fermi_level_per_eV_per_atom": 0.34, "unenhanced_sommerfeld_coefficient_mJ_per_K2_per_mol_of_atoms": 0.81, "density_g_per_cm3": 5.04, "volume_Å3_per_atom": 15.9, "magnetic_order": "none", "dimensions_of_bonding": 3, "is_polar": false, "nearest_neighbours_Å": {"Cu–Cu": 2.41, "Cu–Zn": 2.42, "Mg–Cu": 2.71}, "neighbours": {"Mg": "6 Cu (2 at 2.71 and 4 at 2.79 Å), 4 Zn (2 at 2.95 and 2 at 3.11 Å) and 5 Mg (1 at 3.00 and 4 at 3.36 Å)", "Cu": "2 Cu at 2.41 and 2.66 Å, 2 Zn at 2.42 Å and 6 Mg (2 at 2.71 and 4 at 2.79 Å)", "Zn": "4 Cu at 2.42 Å and 8 Mg (4 at 2.95 and 4 at 3.11 Å) [distorted icosahedron]"}, "lowest_mixture_of_other_formulas": [{"formula": "Mg2Cu3Zn", "space_group": "P6_3/mmc", "share_of_atoms": 0.4, "formation_energy_eV_per_atom": -0.173, "structure_is_from": "Alexandria"}, {"formula": "MgCuZn", "space_group": "Imma", "share_of_atoms": 0.4, "formation_energy_eV_per_atom": -0.208, "structure_is_from": "the Materials Project"}, {"formula": "Mg2Cu", "space_group": "Fddd", "share_of_atoms": 0.2, "formation_energy_eV_per_atom": -0.095, "structure_is_from": "the Materials Project"}], "energy_above_that_mixture_meV_per_atom": 65}, "notes_on_the_results": {"notes": ["No lower state came from starting with parallel spins."]}, "run_times": {"relaxation_and_ground_state": ["The learned potential PET-MAD, first guess at the structure, which DFT may not use (5 atoms): 12 s on 4 vCPUs (AMD EPYC).", "r²SCAN single point, 5 runs (5 atoms): from 9 s (128 k-points, spin-polarised) to 18 s (576 k-points, spin-polarised, light settings) on 4 vCPUs (Intel Xeon), summing to 64 s.", "r²SCAN relaxation (5 atoms, 576 k-points, 5 steps): 22 s on 4 vCPUs (Intel Xeon).", "r²SCAN relaxation (5 atoms, 1,152 k-points, 5 steps): 8 s on 16 vCPUs (Intel Xeon).", "r²SCAN single point with band energies (5 atoms, 576 k-points, bands at 476 k-points): 23 s on 4 vCPUs (Intel Xeon).", "Together these used 10 vCPU-minutes."]}}